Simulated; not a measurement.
{"series": "Ge_S in monolayer WS₂", "what_changes": "the biaxial strain", "about": "These values are gathered from the members' own records, and the series may have further members that aren't given here. A pair of members is compared in the methods that have both. The methods disagree on it if two put it in opposite orders, each by more than any stated margin, and it's otherwise too close to tell if one is within that margin. Signs are counted likewise. A percentage is null where the mean size is within the margin. Agreement between methods doesn't show that they're right.", "quantities": [{"quantity": "the neutral defect's formation energy, with every element from its own phase, in eV", "methods_and_checks": ["Plane-wave DFT, of single defects or pairs in free-standing monolayers, in cells of 72 to 252 sites at Γ, with no spin–orbit coupling. Each charge's lowest shape and spin was searched for, and charged cells are corrected to a lone defect. HSE06, r²SCAN+rVV10 and rev-vdW-DF2 are relaxed on their own lattices. The screened hybrid, whose exact exchange follows the sheet's screening, is a single point on HSE06's structure. X_Y is X on a site of Y, v a vacancy, ad an adatom and i an interstitial. The levels missed their lab check, by about 15% of the gap against 12 that were measured on substrates, and ordered those no better than chance. HSE06's type of doping was right in 24 of 26 cases. No formation energy was checked against a measurement."], "members": [{"member": "-2%", "HSE06": 3.62, "r²SCAN+rVV10": 3.65, "rev-vdW-DF2": 3.35}, {"member": "0%", "HSE06": 3.78, "r²SCAN+rVV10": 3.8, "rev-vdW-DF2": 3.5}, {"member": "+2%", "HSE06": 3.83, "r²SCAN+rVV10": 3.84, "rev-vdW-DF2": 3.62}, {"member": "+4%", "HSE06": 3.33, "r²SCAN+rVV10": 3.36, "rev-vdW-DF2": 3.17}], "agreement": {"margin": 0.1, "all methods": {"on_each_member's_sign": {"agree": 4, "disagree": 0}, "on_each_pair's_order": {"agree": 5, "disagree": 0, "too_close_to_tell": 1}}, "r²SCAN+rVV10 against HSE06": {"on_each_member's_sign": {"agree": 4, "disagree": 0}, "on_each_pair's_order": {"agree": 5, "disagree": 0, "too_close_to_tell": 1}, "mean_difference": 0.0225, "mean_absolute_difference_as_percent_of_the_mean_size": 0.6, "mean_absolute_difference_in_changes_between_members_as_percent_of_their_mean_size": 4.2}, "rev-vdW-DF2 against HSE06": {"on_each_member's_sign": {"agree": 4, "disagree": 0}, "on_each_pair's_order": {"agree": 5, "disagree": 0, "too_close_to_tell": 1}, "mean_difference": -0.23, "mean_absolute_difference_as_percent_of_the_mean_size": 6.3, "mean_absolute_difference_in_changes_between_members_as_percent_of_their_mean_size": 25.3}}}, {"quantity": "the (+1/0) level, in eV above the middle of each method's own gap", "methods_and_checks": ["Plane-wave DFT, of single defects or pairs in free-standing monolayers, in cells of 72 to 252 sites at Γ, with no spin–orbit coupling. Each charge's lowest shape and spin was searched for, and charged cells are corrected to a lone defect. HSE06, r²SCAN+rVV10 and rev-vdW-DF2 are relaxed on their own lattices. The screened hybrid, whose exact exchange follows the sheet's screening, is a single point on HSE06's structure. X_Y is X on a site of Y, v a vacancy, ad an adatom and i an interstitial. The levels missed their lab check, by about 15% of the gap against 12 that were measured on substrates, and ordered those no better than chance. HSE06's type of doping was right in 24 of 26 cases. No formation energy was checked against a measurement."], "members": [{"member": "-2%", "note": "HSE06's gap is 2.55 eV.", "HSE06": -1.09, "screened hybrid": -1.1, "r²SCAN+rVV10": -1.07, "rev-vdW-DF2": -0.92}, {"member": "0%", "note": "HSE06's gap is 2.36 eV.", "HSE06": -1.09, "screened hybrid": -1.11, "r²SCAN+rVV10": -1.08, "rev-vdW-DF2": -0.98}, {"member": "+2%", "note": "HSE06's gap is 1.87 eV. At the charge +1 the carrier is lower when spread over the cell in r²SCAN+rVV10, where a higher state that holds it is counted.", "HSE06": -1.16, "screened hybrid": -1.12, "r²SCAN+rVV10": -1.18, "rev-vdW-DF2": -0.95}, {"member": "+4%", "note": "No such level was found in or near the gap."}], "agreement": {"margin": 0.1, "all methods": {"on_each_member's_sign": {"agree": 3, "disagree": 0}, "on_each_pair's_order": {"agree": 0, "disagree": 0, "too_close_to_tell": 3}}, "screened hybrid against HSE06": {"on_each_member's_sign": {"agree": 3, "disagree": 0}, "on_each_pair's_order": {"agree": 0, "disagree": 0, "too_close_to_tell": 3}, "mean_difference": 0.00333, "mean_absolute_difference_as_percent_of_the_mean_size": 2.1, "mean_absolute_difference_in_changes_between_members_as_percent_of_their_mean_size": null}, "r²SCAN+rVV10 against HSE06": {"on_each_member's_sign": {"agree": 3, "disagree": 0}, "on_each_pair's_order": {"agree": 0, "disagree": 0, "too_close_to_tell": 3}, "mean_difference": 0.00333, "mean_absolute_difference_as_percent_of_the_mean_size": 1.5, "mean_absolute_difference_in_changes_between_members_as_percent_of_their_mean_size": null}, "rev-vdW-DF2 against HSE06": {"on_each_member's_sign": {"agree": 3, "disagree": 0}, "on_each_pair's_order": {"agree": 0, "disagree": 0, "too_close_to_tell": 3}, "mean_difference": 0.163, "mean_absolute_difference_as_percent_of_the_mean_size": 14.7, "mean_absolute_difference_in_changes_between_members_as_percent_of_their_mean_size": null}}}, {"quantity": "the (0/-1) level, in eV above the middle of each method's own gap", "methods_and_checks": ["Plane-wave DFT, of single defects or pairs in free-standing monolayers, in cells of 72 to 252 sites at Γ, with no spin–orbit coupling. Each charge's lowest shape and spin was searched for, and charged cells are corrected to a lone defect. HSE06, r²SCAN+rVV10 and rev-vdW-DF2 are relaxed on their own lattices. The screened hybrid, whose exact exchange follows the sheet's screening, is a single point on HSE06's structure. X_Y is X on a site of Y, v a vacancy, ad an adatom and i an interstitial. The levels missed their lab check, by about 15% of the gap against 12 that were measured on substrates, and ordered those no better than chance. HSE06's type of doping was right in 24 of 26 cases. No formation energy was checked against a measurement."], "members": [{"member": "-2%", "note": "HSE06's gap is 2.55 eV.", "HSE06": 0.16, "screened hybrid": 0.16, "r²SCAN+rVV10": 0.16, "rev-vdW-DF2": 0.19}, {"member": "0%", "note": "HSE06's gap is 2.36 eV.", "HSE06": 0.14, "screened hybrid": 0.15, "r²SCAN+rVV10": 0.13, "rev-vdW-DF2": 0.25}, {"member": "+2%", "note": "HSE06's gap is 1.87 eV.", "HSE06": -0.05, "screened hybrid": -0.1, "r²SCAN+rVV10": -0.08, "rev-vdW-DF2": 0.01}, {"member": "+4%", "note": "HSE06's gap is 1.38 eV.", "HSE06": 0.24, "screened hybrid": 0.19, "r²SCAN+rVV10": 0.2, "rev-vdW-DF2": 0.26}], "agreement": {"margin": 0.1, "all methods": {"on_each_member's_sign": {"agree": 3, "disagree": 0, "too_close_to_tell": 1}, "on_each_pair's_order": {"agree": 3, "disagree": 0, "too_close_to_tell": 3}}, "screened hybrid against HSE06": {"on_each_member's_sign": {"agree": 3, "disagree": 0, "too_close_to_tell": 1}, "on_each_pair's_order": {"agree": 3, "disagree": 0, "too_close_to_tell": 3}, "mean_difference": -0.0225, "mean_absolute_difference_as_percent_of_the_mean_size": 18.6, "mean_absolute_difference_in_changes_between_members_as_percent_of_their_mean_size": 25.8}, "r²SCAN+rVV10 against HSE06": {"on_each_member's_sign": {"agree": 3, "disagree": 0, "too_close_to_tell": 1}, "on_each_pair's_order": {"agree": 3, "disagree": 0, "too_close_to_tell": 3}, "mean_difference": -0.02, "mean_absolute_difference_as_percent_of_the_mean_size": 13.6, "mean_absolute_difference_in_changes_between_members_as_percent_of_their_mean_size": 15.7}, "rev-vdW-DF2 against HSE06": {"on_each_member's_sign": {"agree": 3, "disagree": 0, "too_close_to_tell": 1}, "on_each_pair's_order": {"agree": 3, "disagree": 0, "too_close_to_tell": 3}, "mean_difference": 0.055, "mean_absolute_difference_as_percent_of_the_mean_size": 37.3, "mean_absolute_difference_in_changes_between_members_as_percent_of_their_mean_size": 33.7}}}]}